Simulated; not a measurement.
{"series": "Boron phosphide on one layer, antiparallel, on a common lattice", "what_changes": "the lower layer", "about": "These values are gathered from the members' own records, and the series may have further members that aren't given here. A pair of members is compared in the methods that have both. The methods disagree on it if two put it in opposite orders, each by more than any stated margin, and it's otherwise too close to tell if one is within that margin. Signs are counted likewise. A percentage is null where the mean size is within the margin. Agreement between methods doesn't show that they're right.", "quantities": [{"quantity": "the size of the change in the potential's step between the two hollow stackings, in mV", "methods_and_checks": ["Plane-wave PAW DFT in VASP, for free-standing layers with static nuclei, each in its method's own structure. Any values in HSE06 or the RPA are instead single points on the r²SCAN+rVV10 structures. Each layer's type of structure is assumed, and it may never have been made in that form. r²SCAN+rVV10's steps are 10% off measured ones in bilayers and 20% in thicker stacks, for BN and dichalcogenides. It puts MoS₂'s above those of WS₂, MoSe₂ and WSe₂, where the one study of all four puts it lowest. Barriers, binding energies and gaps weren't checked against measurements, and the one wall's width that was is 51% too large. "], "members": [{"member": "MoSSe (Se–Mo–S from the bottom)", "r²SCAN+rVV10": 141.7, "LDA": 176.8, "HSE06-D3(BJ)": 143.9}, {"member": "MoSSe (S–Mo–Se from the bottom)", "r²SCAN+rVV10": 86.8, "LDA": 79.5, "HSE06-D3(BJ)": 96.2}, {"member": "MoS₂", "r²SCAN+rVV10": 123.8, "LDA": 148.5, "HSE06-D3(BJ)": 126.8}, {"member": "WSSe (Se–W–S from the bottom)", "r²SCAN+rVV10": 138.4, "LDA": 175.4, "HSE06-D3(BJ)": 135.9}, {"member": "WSSe (S–W–Se from the bottom)", "r²SCAN+rVV10": 87.0, "LDA": 80.6, "HSE06-D3(BJ)": 93.5}, {"member": "WS₂", "r²SCAN+rVV10": 121.2, "LDA": 146.3, "HSE06-D3(BJ)": 119.9}], "agreement": {"margin": 1.0, "all methods": {"on_each_member's_sign": {"agree": 6, "disagree": 0}, "on_each_pair's_order": {"agree": 12, "disagree": 1, "too_close_to_tell": 2}}, "LDA against r²SCAN+rVV10": {"on_each_member's_sign": {"agree": 6, "disagree": 0}, "on_each_pair's_order": {"agree": 14, "disagree": 0, "too_close_to_tell": 1}, "mean_difference": 18.0, "mean_absolute_difference_as_percent_of_the_mean_size": 19.4, "mean_absolute_difference_in_changes_between_members_as_percent_of_their_mean_size": 80.3}, "HSE06-D3(BJ) against r²SCAN+rVV10": {"on_each_member's_sign": {"agree": 6, "disagree": 0}, "on_each_pair's_order": {"agree": 14, "disagree": 0, "too_close_to_tell": 1}, "mean_difference": 2.88, "mean_absolute_difference_as_percent_of_the_mean_size": 3.6, "mean_absolute_difference_in_changes_between_members_as_percent_of_their_mean_size": 19.4}}}, {"quantity": "the barrier to sliding out of the lower hollow, in meV per cell"}, {"quantity": "the binding energy, in meV/Å²"}, {"quantity": "the spacing in the lower hollow, in Å", "methods_and_checks": ["Plane-wave PAW DFT in VASP, for free-standing layers with static nuclei, each in its method's own structure. Any values in HSE06 or the RPA are instead single points on the r²SCAN+rVV10 structures. Each layer's type of structure is assumed, and it may never have been made in that form. r²SCAN+rVV10's steps are 10% off measured ones in bilayers and 20% in thicker stacks, for BN and dichalcogenides. It puts MoS₂'s above those of WS₂, MoSe₂ and WSe₂, where the one study of all four puts it lowest. Barriers, binding energies and gaps weren't checked against measurements, and the one wall's width that was is 51% too large. "], "members": [{"member": "MoSSe (Se–Mo–S from the bottom)", "r²SCAN+rVV10": 3.349, "LDA": 3.141}, {"member": "MoSSe (S–Mo–Se from the bottom)", "r²SCAN+rVV10": 3.477, "LDA": 3.267}, {"member": "MoS₂", "r²SCAN+rVV10": 3.362, "LDA": 3.156}, {"member": "WSSe (Se–W–S from the bottom)", "r²SCAN+rVV10": 3.375, "LDA": 3.175}, {"member": "WSSe (S–W–Se from the bottom)", "r²SCAN+rVV10": 3.495, "LDA": 3.291}, {"member": "WS₂", "r²SCAN+rVV10": 3.386, "LDA": 3.194}, {"member": "boron phosphide", "note": "Its HSE06 values are at 380 eV and 12×12 k-points, which is finer than in most cases.", "r²SCAN+rVV10": 3.694, "LDA": 3.519}], "agreement": {"margin": 0.005, "all methods": {"on_each_member's_sign": {"agree": 7, "disagree": 0}, "on_each_pair's_order": {"agree": 21, "disagree": 0}}, "LDA against r²SCAN+rVV10": {"on_each_member's_sign": {"agree": 7, "disagree": 0}, "on_each_pair's_order": {"agree": 21, "disagree": 0}, "mean_difference": -0.199, "mean_absolute_difference_as_percent_of_the_mean_size": 5.8, "mean_absolute_difference_in_changes_between_members_as_percent_of_their_mean_size": 10.2}}}, {"quantity": "the gap in the hollow that is lower in r²SCAN+rVV10, in eV", "methods_and_checks": ["Plane-wave PAW DFT in VASP, for free-standing layers with static nuclei, each in its method's own structure. Any values in HSE06 or the RPA are instead single points on the r²SCAN+rVV10 structures. Each layer's type of structure is assumed, and it may never have been made in that form. r²SCAN+rVV10's steps are 10% off measured ones in bilayers and 20% in thicker stacks, for BN and dichalcogenides. It puts MoS₂'s above those of WS₂, MoSe₂ and WSe₂, where the one study of all four puts it lowest. Barriers, binding energies and gaps weren't checked against measurements, and the one wall's width that was is 51% too large. "], "members": [{"member": "MoSSe (Se–Mo–S from the bottom)", "r²SCAN+rVV10": 1.12, "LDA": 0.858, "HSE06": 1.363}, {"member": "MoSSe (S–Mo–Se from the bottom)", "r²SCAN+rVV10": 0.922, "LDA": 0.578, "HSE06": 1.163}, {"member": "MoS₂", "r²SCAN+rVV10": 1.061, "LDA": 0.795, "HSE06": 1.295}, {"member": "WSSe (Se–W–S from the bottom)", "r²SCAN+rVV10": 1.103, "LDA": 0.815, "HSE06": 1.346}, {"member": "WSSe (S–W–Se from the bottom)", "r²SCAN+rVV10": 0.782, "LDA": 0.466, "HSE06": 1.023}, {"member": "WS₂", "r²SCAN+rVV10": 1.056, "LDA": 0.756, "HSE06": 1.289}, {"member": "boron phosphide", "note": "Its HSE06 values are at 380 eV and 12×12 k-points, which is finer than in most cases.", "r²SCAN+rVV10": 0.636, "LDA": 0.265, "HSE06": 0.837}]}]}